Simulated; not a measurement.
{"formula": "Ce2N2S", "space_group": "P-3m1", "property": "band gap", "method": {"name": "HSE06, without phonons or spin–orbit coupling, but for the values that name the coupling", "program": "dft", "known_error": "In our three tests on gaps that end in an empty f level, HSE06 without spin–orbit coupling lay 0 to 1.1 eV above the measured optical gap."}, "structure": {"cell": {"a": 3.901, "c": 6.748}, "sites": [["Ce", "2d", "1/3", "2/3", 0.2884], ["N", "2d", "1/3", "2/3", 0.6283], ["S", "1a", 0, 0, 0]], "relaxed_in": "r²SCAN", "starting_structure": "a calculated one, made by putting other elements into a structure from the Materials Project or the Crystallography Open Database and relaxing it with the learned potential PET-OMat"}, "values": {"band_gap_eV": 2.0, "gap_type": "indirect", "valence_top_at": "K", "conduction_bottom_at": "Γ", "least_direct_gap_eV": 2.08, "least_direct_gap_at": "Γ", "band_gap_with_spin_orbit_eV": 1.96}, "ground_state": {"method": "r²SCAN", "program": "dft", "energy_above_hull_meV_per_atom": 0, "band_gap_eV": 1.09, "magnetic_order": "none"}, "notes_on_the_results": {"notes": ["The gap with spin–orbit coupling is HSE06's, less the 0.04 eV that the coupling takes from the gap in r²SCAN on this structure."]}, "run_times": {"this_property": ["HSE06 single point with band energies (5 atoms, 196 k-points, bands at 5 k-points): 45 s on 16 vCPUs (Intel Xeon).", "r²SCAN+SOC single point with band energies (5 atoms, 144 k-points, with a search for the band edges over many further k-points): 3 s on 16 vCPUs (AMD EPYC).", "Together these used 13 vCPU-minutes.", "Of these, the runs added for a study of the band edges with spin–orbit coupling (methods run: r²SCAN+SOC) used 48 vCPU-seconds.", "A calculation may also rest on runs that weren't added for it."]}}